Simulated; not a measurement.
{"fragment": "Ir(cyclo[CCHCHCHCH])", "formula": "IrC5H4", "face": "Ir(111)", "about": "Part of a network of reactions for the thermal atomic layer deposition of Ir on itself. The slab was cut from the crystal at rev-vdW-DF2's lattice (a = 3.859 Å), and is 11.1 Å thick, with its lowest 67% of atoms held. In rev-vdW-DF2's tests of this slab with Cl, CO and an adatom, a finer k-mesh than the energies' moved an energy of adsorption by up to 0.02 eV (1.0%), a wider cell (where the site was the same) by 0.05 eV (2.3%), and more held layers by 0.06 eV (2.9%), where the percentages are of those energies' mean size.", "method": "Plane-wave PAW DFT. rev-vdW-DF2 made the structures and vibrations, from starts that learned potentials proposed, and r²SCAN+rVV10, optB88-vdW and RPBE are single points on those structures. optB88-vdW is close kin to rev-vdW-DF2, so their agreement shows little, and RPBE has no dispersion, so it binds large fragments too weakly. A star marks what is adsorbed. Each fragment is alone in its cell on a clean face, where a film that grows is crowded and rough. Energies are electronic, with no zero-point energy unless they say so. The slab is Ir96, with its lowest 64 atoms held, in a cell of 1.03 nm² by 30 Å, with a dipole correction. Its k-mesh is 2×2 shifted for structures and 3×3 shifted for energies, which are extrapolated from a Gaussian smearing of 0.2 eV. Each energy had a search for lower electronic states. rev-vdW-DF2's also tested for a magnet, and the other methods have spin only where it found one. Free molecules and solids were relaxed in rev-vdW-DF2 too, in cells and meshes of their own, and each method has one cutoff for them and the slab. Atoms count as bonded within 1.22 times the sum of their covalent radii plus 0.1 Å, and hollows of different stacking aren't told apart. Wavenumbers are with the slab held still, so by the reduced mass the stretch of a bond to one of its atoms is too low, by up to about half where that atom is much the lighter.", "search": "The learned potential PET-MAD relaxed 112 starts, which were made by docking it at random sites. It then tried 96 changes to the lowest. Another learned potential relaxed 144 more starts. DFT relaxed 5 of the proposed structures.", "known_errors": ["Against 9 binding energies of H, O and small molecules on Ru, Rh and Ir, derived from measurements, the mean absolute error was 0.33 eV (29% of the mean size) in rev-vdW-DF2, 0.49 (43%) in r²SCAN+rVV10, 0.33 (29%) in optB88-vdW and 0.29 (25%) in RPBE. In rev-vdW-DF2, all of them were too strong. RPBE's error is mostly that of NH₃ and two alkanes, which it binds too weakly or not at all. In rev-vdW-DF2, 7 differences between them of over 0.2 eV (0.61 on average) were 25% off, and 100% had the right sign. So rev-vdW-DF2 missed our pass mark (0.2 eV and 25%, with differences under 50% off and 85% right in sign). Trends between faces are barely tested. No measured case had a halogen, a precursor or a large ligand, or was on Mo or a compound.", "In all 26 whole reactions that were checked against tabulated enthalpies (of metal halides, carbonyls and RuO₄), all four methods put the way from the gaseous precursor to the film too far uphill, by a mean 1.6 to 1.9 eV a molecule (47% to 57% of the mean size). Their spread doesn't show this error, and how it's shared among the steps is unknown.", "A random 75 early fragments were searched again, about three times as hard and from another seed. In rev-vdW-DF2 that found a state over 0.1 eV lower (3% of a mean formation energy) in 6 of them, by at most 0.8 eV. The larger ones among them had had about 50 to 65 starts on PET-MAD, where later ones have 112."], "first_starts_that_became_something_else_on_PET-MAD": {"Ir(CHCHCHCH)C*": 2, "Ir(CHCHCHCHC)*": 1}, "formation_energy_eV": {"reaction": "Ir(solid) + 5 CH4(g) → Ir(cyclo[CCHCHCHCH])* + 8 H2(g)", "rev-vdW-DF2": 6.04, "r²SCAN+rVV10": 6.57, "optB88-vdW": 6.1, "RPBE": 7.84, "range": "1.80 eV, 27% of their mean size (0.53 eV without RPBE)", "signs": "agree"}, "in_rev-vdW-DF2": {"bonded": "Ir to 3 Ir; C to 1 Ir (×5)", "bonds_to_the_slab_Å": {"Ir1–Ir(s)": [2.43, 2.52, 2.82], "C2–Ir(s)": [2.2], "C3–Ir(s)": [2.15], "C5–Ir(s)": [2.24], "C7–Ir(s)": [2.19], "C9–Ir(s)": [2.24]}, "own_bonds_Å": {"Ir1–C2": 1.96, "C2–C3": 1.51, "C3–C5": 1.49, "C5–C7": 1.44, "C2–C9": 1.45, "C7–C9": 1.48}, "bader_charge_e": -0.18, "bader_charges_e": {"Ir1": 0.09, "C2": -0.2, "C3": -0.09, "C5": -0.08, "C7": -0.08, "C9": -0.09}, "work_function_eV": {"clean": 5.75, "with_it": 4.66}, "d_band_centre_of_the_bonded_atoms_when_clean_eV": -2.13, "largest_move_of_a_slab_atom_Å": 0.2, "wavenumbers_cm-1": "68 96 137 142 251 292 329 372 395 569 610 747 779 820 823 867 906 936 947 987 1034 1121 1199 1258 1276 1341 3022 3079 3089 3099", "poses_and_their_eV_above_it_on_the_structures_mesh": [["Ir to 3 Ir; C to 1 Ir (×5)", 0.0], ["Ir to 3 Ir; C to 1 Ir (×5)", 0.06], ["Ir to 3 Ir; C to 1 Ir", 0.1], ["Ir to 3 Ir; C to 1 Ir", 0.12], ["Ir to 3 Ir; C to 2 Ir; C to 1 Ir (×2)", 0.2]], "structure_Å": "Ir1 0.00 0.00 1.99; C2 -1.91 -0.40 2.20; C3 -3.05 0.60 2.12; H4 -2.99 1.50 2.74; C5 -4.29 -0.23 2.21; H6 -5.22 0.18 2.60; C7 -3.95 -1.62 2.26; H8 -4.58 -2.39 2.70; C9 -2.47 -1.73 2.23; H10 -1.95 -2.61 2.62; Ir(s) -1.77 -1.23 0.16; Ir(s) 1.04 -1.24 0.06; Ir(s) -0.40 1.35 0.01; Ir(s) -3.13 1.22 0.07; Ir(s) -4.54 -1.17 0.19"}, "notes_on_the_results": {"doubts": ["It has a ring that lies on the slab, and holds its Ir by only one carbon, so it's well on the way to splitting."]}, "run_times": ["a search for a fragment's poses with the learned potential PET-MAD (106 atoms): 819 s on 16 vCPUs (AMD EPYC).", "relaxations with a learned potential, and not DFT (106 atoms): 18 s on one shared H100.", "rev-vdW-DF2 relaxation of a slab, 6 runs (96 to 106 atoms): 58 to 552 s each on 16 vCPUs (AMD EPYC).", "rev-vdW-DF2 single point on a slab, with a search for lower electronic states, 3 runs (96 to 106 atoms): 37 to 842 s each on 16 vCPUs (AMD EPYC).", "r²SCAN+rVV10 single point on a slab, with a search for lower electronic states, 2 runs (96 to 106 atoms): 276 to 426 s each on 16 vCPUs (AMD EPYC).", "optB88-vdW single point on a slab, with a search for lower electronic states, 2 runs (96 to 106 atoms): 70 to 116 s each on 16 vCPUs (AMD EPYC).", "RPBE single point on a slab, with a search for lower electronic states, 2 runs (96 to 106 atoms): 52 to 179 s each on 16 vCPUs (AMD EPYC, Intel Xeon).", "rev-vdW-DF2 force constants of an adsorbate by finite differences in the DFT code, 2 runs (106 atoms): 1,086 to 1,230 s each on 16 vCPUs (AMD EPYC)."]}